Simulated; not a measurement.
{"fragment": "PH3", "formula": "PH3", "face": "RhAl(110)", "about": "Part of a network of reactions for the thermal atomic layer deposition of RhAl on itself. The slab was cut from the crystal at rev-vdW-DF2's lattice (a = 2.990 Å), and is 6.4 Å thick, with its lowest 50% of atoms held and Al and Rh outermost. In rev-vdW-DF2 it had the lowest surface energy of 8 endings of 5 low-index faces that aren't polar, each in its smallest cell, at chemical potentials midway between those of the film's equilibria with its two neighbouring solids. In rev-vdW-DF2's tests of this slab with Cl, CO and an adatom, a finer k-mesh than the energies' moved an energy of adsorption by up to 0.04 eV (2.3%), a wider cell (where the site was the same) by 0.009 eV (0.5%), and more held layers by 0.06 eV (3.7%), where the percentages are of those energies' mean size.", "method": "Plane-wave PAW DFT. rev-vdW-DF2 made the structures and vibrations, from starts that learned potentials proposed, and r²SCAN+rVV10, optB88-vdW and RPBE are single points on those structures. optB88-vdW is close kin to rev-vdW-DF2, so their agreement shows little, and RPBE has no dispersion, so it binds large fragments too weakly. A star marks what is adsorbed. Each fragment is alone in its cell on a clean face, where a film that grows is crowded and rough. Energies are electronic, with no zero-point energy unless they say so. The slab is Al32Rh32, with its lowest 32 atoms held, in a cell of 1.01 nm² by 22.5 Å, with a dipole correction. Its k-mesh is 2×2 shifted for structures and 3×3 for energies, which are extrapolated from a Gaussian smearing of 0.2 eV. Each energy had a search for lower electronic states. rev-vdW-DF2's also tested for a magnet, and the other methods have spin only where it found one. Free molecules and solids were relaxed in rev-vdW-DF2 too, in cells and meshes of their own, and each method has one cutoff for them and the slab. Atoms count as bonded within 1.22 times the sum of their covalent radii plus 0.1 Å, and hollows of different stacking aren't told apart. Wavenumbers are with the slab held still, so by the reduced mass the stretch of a bond to one of its atoms is too low, by up to about half where that atom is much the lighter.", "search": "The learned potential PET-MAD relaxed 32 starts, which were made by docking it at random sites. It then tried 16 changes to the lowest. Another learned potential relaxed 96 more starts. DFT relaxed 2 of the proposed structures.", "known_errors": ["Against 9 binding energies of H, O and small molecules on Ru, Rh and Ir, derived from measurements, the mean absolute error was 0.33 eV (29% of the mean size) in rev-vdW-DF2, 0.49 (43%) in r²SCAN+rVV10, 0.33 (29%) in optB88-vdW and 0.29 (25%) in RPBE. In rev-vdW-DF2, all of them were too strong. RPBE's error is mostly that of NH₃ and two alkanes, which it binds too weakly or not at all. In rev-vdW-DF2, 7 differences between them of over 0.2 eV (0.61 on average) were 25% off, and 100% had the right sign. So rev-vdW-DF2 missed our pass mark (0.2 eV and 25%, with differences under 50% off and 85% right in sign). Trends between faces are barely tested. No measured case had a halogen, a precursor or a large ligand, or was on Mo or a compound.", "A random 75 early fragments were searched again, about three times as hard and from another seed. In rev-vdW-DF2 that found a state over 0.1 eV lower (3% of a mean formation energy) in 6 of them, by at most 0.8 eV. The larger ones among them had had about 50 to 65 starts on PET-MAD, where later ones have 112."], "first_starts_that_became_something_else_on_PET-MAD": {"PH* + 2 H*": 3, "PH2* + H*": 1}, "adsorption_energy_eV": {"reaction": "PH3(g) → PH3*", "rev-vdW-DF2": -1.59, "r²SCAN+rVV10": -1.82, "optB88-vdW": -1.53, "RPBE": -1.09, "range": "0.73 eV, 48% of their mean size (0.29 eV without RPBE)", "signs": "agree"}, "desorption": {"about": "Whole, by detailed balance with an ideal gas, assuming that every collision sticks with no barrier, on 15 sites a nm². It may react sooner. The adsorbate's atoms vibrate harmonically on a rigid slab, with imaginary modes and those under 50 cm⁻¹ raised to that, which understates the entropy of what is loosely bound.", "°C": [200, 300, 400], "rev-vdW-DF2_zero_point_change_on_adsorbing_eV": 0.1, "free_energy_of_adsorption_at_10_Pa_eV": {"rev-vdW-DF2": [-0.42, -0.19, 0.03], "r²SCAN+rVV10": [-0.65, -0.42, -0.2], "optB88-vdW": [-0.36, -0.14, 0.09], "RPBE": [0.08, 0.3, 0.53]}, "log10_rate_constant_per_s": {"rev-vdW-DF2": [-0.3, 2.4, 4.3], "r²SCAN+rVV10": [-2.7, 0.4, 2.6], "optB88-vdW": [0.3, 2.9, 4.7], "RPBE": [5.0, 6.8, 8.0], "range": [7.7, 6.4, 5.4], "range_without_RPBE": [3.0, 2.5, 2.1]}}, "in_rev-vdW-DF2": {"bonded": "P to 1 Rh", "bonds_to_the_slab_Å": {"P1–Rh(s)": [2.27]}, "own_bonds_Å": {"P1–H2": 1.43, "P1–H3": 1.42, "P1–H4": 1.42}, "bader_charge_e": 0.17, "bader_charges_e": {"P1": 1.55, "H2": -0.46, "H3": -0.46, "H4": -0.46}, "work_function_eV": {"clean": 5.05, "with_it": 4.47}, "d_band_centre_of_the_bonded_atoms_when_clean_eV": -1.61, "largest_move_of_a_slab_atom_Å": 0.17, "wavenumbers_cm-1": "54 77 82 291 533 547 1011 1084 1089 2315 2329 2329", "poses_and_their_eV_above_it_on_the_structures_mesh": [["P to 1 Rh", 0.0], ["P to 1 Al", 1.09]], "structure_Å": "P1 0.00 0.00 2.25; H2 0.87 -0.89 2.95; H3 -1.18 -0.32 2.98; H4 0.34 1.18 2.98; Rh(s) -0.02 0.03 -0.02"}, "run_times": ["a search for a fragment's poses with the learned potential PET-MAD (68 atoms): 86 s on 16 vCPUs (AMD EPYC).", "relaxations with a learned potential, and not DFT (68 atoms): 12 s on one shared H100.", "rev-vdW-DF2 relaxation of a slab, 3 runs (64 to 68 atoms): 21 to 121 s each on 16 vCPUs (AMD EPYC, Intel Xeon).", "rev-vdW-DF2 single point on a slab, with a search for lower electronic states, 3 runs (64 to 68 atoms): 12 to 139 s each on 16 vCPUs (AMD EPYC).", "r²SCAN+rVV10 single point on a slab, with a search for lower electronic states, 2 runs (64 to 68 atoms): 55 to 224 s each on 16 vCPUs (AMD EPYC, Intel Xeon).", "optB88-vdW single point on a slab, with a search for lower electronic states, 2 runs (64 to 68 atoms): 19 to 28 s each on 16 vCPUs (AMD EPYC).", "RPBE single point on a slab, with a search for lower electronic states, 2 runs (64 to 68 atoms): 16 to 95 s each on 16 vCPUs (AMD EPYC, Intel Xeon).", "rev-vdW-DF2 force constants of an adsorbate by finite differences in the DFT code (68 atoms): 381 s on 16 vCPUs (Intel Xeon)."]}